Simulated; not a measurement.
{"material": "amorphous SiO₂/largely crystalline HfO₂ with an oxide layer of Y", "family": "dipole layers between amorphous silica and largely crystalline hafnia", "design": {"dopant": "Y", "codopant": null, "share": 50}, "added_cations_1e14_per_cm2": {"Y": 7.26}, "method": "Learned potentials made this structure. NEP89 quenched the two films, and PET-MAD relaxed them, and then, with every mass set to 25 u, melted the middle of the stack at 5000 K, held it at 3200 K for 4.5 ps, cooled it to 1400 K in 9 ps and then to 100 K, and relaxed it. r²SCAN at 500 eV (PAW, Γ point, dipole correction) then relaxed it for up to 12 steps, towards 0.12 eV/Å. Atoms tagged 0 stayed where the potentials put them, and those tagged 2 moved as one body. The undoped stacks' and crystalline oxides' values were calculated beforehand in the DFT code, with the same PAW files. A threshold shift is the vacuum step of a blank, which is the same stack with a layer of HfO₂, less this stack's.", "check_against_measurements": "This method missed its check: for six elements, differences between mean shifts were 0.32 V off, where 0.25 was allowed and predicting no change gives 0.44. That supports a large change's direction, and not its size. The other quantities are unchecked. Measured with Y alone, in other stacks: −0.14 V for 0.1 nm of its oxide, and −0.22 V for 0.7 nm (Zheng et al., IEEE Transactions on Electron Devices, 2022).", "limits": "There is no silicon channel, gate metal or fixed charge, and the layer was put at the interface by hand. The potentials have no explicit long-range electrostatics. PET-MAD's energies favour large dipoles more than r²SCAN's do, so it probably exaggerates differences between layers. The slab's free faces can set its gap. The melt's height is fixed by an assumed volume for each oxide, which the added thickness mostly repeats.", "note": "This is one small glass. Its step scatters from glass to glass by 0.6 to 1.2 V, depending on the layer, so only the mean of many is a prediction. A state's shares are as the DFT code divides it among the atoms, and another division would give other shares.", "zero_of_the_shifts": "The blank only adds HfO₂ to HfO₂, which should shift nothing, yet its vacuum step lies 0.26 ± 0.05 V from that of the stack with no layer, for an unknown cause. So the zero of these shifts is unsure by about that much, and those from the blank were mostly more negative than the measured ones.", "threshold_shift_of_all_cells_V": {"mean": -0.468, "standard_error": 0.07, "cells": 128, "mean_from_the_stack_with_no_layer": -0.203}, "r2SCAN": {"vacuum_step_hafnia_less_silica_eV": -0.735, "slab_gap_eV": 4.55, "highest_filled_state_shares": {"O": 0.94, "Si": 0.0, "Hf": 0.03, "Y": 0.02}, "lowest_empty_state_shares": {"O": 0.4, "Si": 0.0, "Hf": 0.59, "Y": 0.01}, "threshold_shift_V": -0.683, "largest_force_left_eV_per_angstrom": 0.35, "dopants": {"Y": {"effective_coordination_number": 5.34, "oxygen_bond_angstrom": 2.271, "share_of_its_oxygens_on_Si": 0.5, "share_of_its_oxygens_on_Hf": 0.5}}, "Si_O_Si_bridges": 42, "oxygens_on_one_Si": 12, "O_O_bonds": 0}, "structure_from_the_learned_potentials": {"cell_angstrom": [10.5, 10.5, 29.0], "elements": "O O O O O O Si O O O O O Si Si O O Si O O Si O O Si Si O O O Si O Si Si O O O O O Si O O O Si O O Si Si Si O Si Si Si Si Si O O Si Si O O O O O Si O O Si O O O O O O O Hf O Hf Hf O Hf Hf Hf O Hf O O O O O O O Hf Hf O Hf Hf O O O O Hf O O O Hf O O O O Hf O O O O O Hf O O O Hf Hf Hf O Hf O O O Hf Hf O O O O O O O O O O Hf Hf O O O Hf O O O Y Y O O O Y O O O O Y Y O O Y Y O Y", "tags": "11011101000011110100001111110101011001101010001011111001111110011000000121112121222212212121211121221121211211122111211112222122112212222121112211111111111111111111", "positions_angstrom": [[6.813, 1.504, 11.584], [1.784, 1.181, 12.517], [5.738, 10.232, 6.303], [0.772, 7.554, 14.387], [2.024, 0.324, 15.591], [3.616, 0.145, 10.884], [6.43, 6.566, 7.532], [9.722, 5.19, 10.552], [1.25, 0.537, 7.417], [0.655, 1.933, 5.296], [3.642, 8.702, 6.742], [6.142, 5.999, 9.053], [3.488, 10.248, 15.191], [4.963, 6.542, 10.087], [10.05, 1.39, 9.091], [2.11, 9.054, 12.494], [0.728, 7.141, 7.933], [4.946, 2.188, 9.824], [9.621, 7.134, 5.386], [8.644, 1.46, 8.271], [10.139, 5.967, 7.69], [3.02, 0.403, 5.624], [3.819, 4.932, 12.443], [8.776, 9.073, 11.684], [10.019, 9.134, 12.725], [5.519, 8.04, 14.022], [0.574, 6.843, 12.022], [9.957, 4.014, 11.662], [0.461, 9.756, 5.191], [0.805, 8.181, 12.921], [0.999, 1.764, 8.453], [4.021, 5.477, 10.908], [2.16, 6.698, 7.28], [0.798, 7.223, 9.539], [6.53, 3.985, 11.094], [4.944, 6.432, 6.817], [1.363, 0.512, 5.8], [7.56, 2.359, 9.148], [8.985, 7.79, 10.71], [7.773, 0.113, 8.045], [3.744, 1.142, 9.572], [8.379, 9.39, 5.874], [6.977, 1.377, 17.95], [7.14, 9.61, 6.931], [4.124, 10.233, 6.681], [3.674, 7.267, 7.452], [3.928, 0.097, 13.588], [10.28, 2.947, 6.281], [10.228, 6.727, 10.638], [6.424, 7.661, 12.74], [1.935, 2.811, 12.717], [6.446, 2.585, 10.336], [8.642, 1.038, 13.383], [0.056, 8.493, 7.337], [9.87, 8.713, 5.884], [2.888, 10.473, 12.319], [8.836, 10.497, 10.93], [7.492, 6.593, 13.362], [1.034, 3.643, 11.642], [9.469, 4.521, 13.12], [9.992, 9.796, 15.655], [9.252, 5.818, 6.334], [8.962, 2.128, 6.819], [2.654, 5.659, 13.333], [8.422, 1.295, 11.813], [9.746, 4.379, 5.69], [3.961, 7.389, 9.048], [6.796, 8.162, 7.595], [7.65, 5.815, 6.739], [4.055, 0.388, 8.174], [0.745, 3.134, 7.596], [2.271, 1.864, 9.449], [5.338, 6.723, 22.279], [5.411, 4.143, 20.052], [7.699, 3.361, 16.498], [9.061, 5.849, 18.236], [5.337, 2.839, 23.752], [7.256, 8.041, 19.572], [3.587, 4.135, 23.382], [1.862, 0.511, 18.668], [1.838, 2.84, 23.755], [7.089, 9.386, 23.38], [0.088, 0.356, 21.994], [7.087, 2.885, 21.798], [8.178, 7.873, 17.649], [5.34, 8.091, 23.75], [5.337, 0.032, 23.804], [0.256, 1.672, 18.142], [3.586, 2.884, 21.797], [1.904, 5.871, 18.202], [3.588, 9.386, 23.38], [8.721, 1.84, 20.211], [7.085, 4.135, 23.382], [10.328, 2.884, 19.581], [5.227, 7.006, 20.133], [1.971, 5.873, 16.167], [3.588, 0.357, 21.99], [3.316, 4.481, 18.558], [8.836, 6.722, 22.28], [0.091, 8.136, 21.794], [0.244, 7.144, 17.934], [5.692, 9.308, 19.079], [0.088, 9.383, 23.381], [1.836, 2.017, 20.154], [3.589, 5.608, 21.993], [6.112, 3.768, 17.704], [5.316, 1.541, 20.034], [1.837, 6.721, 22.278], [3.362, 9.691, 18.087], [4.781, 0.403, 15.944], [9.0, 1.901, 16.132], [8.838, 8.09, 23.751], [8.837, 0.032, 23.809], [6.952, 2.833, 19.542], [3.269, 8.654, 15.393], [0.437, 9.664, 18.086], [0.089, 2.883, 21.8], [5.137, 0.432, 18.008], [0.09, 8.441, 19.699], [3.765, 2.967, 19.744], [7.238, 9.738, 15.856], [5.339, 1.472, 22.279], [3.589, 8.135, 21.795], [1.837, 5.281, 23.805], [5.337, 5.281, 23.807], [5.252, 5.564, 18.425], [1.838, 1.472, 22.282], [8.839, 2.841, 23.755], [6.798, 2.908, 14.762], [7.139, 6.043, 18.882], [8.834, 5.281, 23.808], [7.086, 5.608, 21.992], [1.893, 7.011, 20.046], [7.091, 8.136, 21.794], [1.837, 8.09, 23.749], [7.09, 0.36, 21.992], [1.839, 0.031, 23.807], [3.618, 8.326, 19.633], [0.087, 4.135, 23.384], [1.86, 9.62, 20.151], [3.628, 7.007, 18.096], [9.1, 6.89, 20.13], [8.84, 1.473, 22.283], [0.085, 5.608, 21.994], [3.541, 1.701, 18.181], [8.597, 5.231, 16.276], [10.491, 1.133, 14.773], [7.289, 7.517, 15.681], [1.294, 3.087, 14.177], [5.632, 6.301, 16.46], [8.784, 9.425, 19.648], [6.603, 0.584, 14.411], [5.083, 5.229, 13.406], [9.16, 2.651, 11.348], [0.362, 4.722, 18.887], [5.694, 7.376, 11.3], [0.765, 5.298, 14.373], [1.154, 8.633, 16.276], [8.59, 3.771, 18.594], [7.345, 9.03, 12.47], [7.105, 4.412, 13.114], [8.812, 10.419, 17.431], [3.449, 3.319, 12.431], [4.003, 6.626, 15.046]]}, "structure_after_r2SCAN": {"cell_angstrom": [10.5, 10.5, 29.0], "elements": "O O O O O O Si O O O O O Si Si O O Si O O Si O O Si Si O O O Si O Si Si O O O O O Si O O O Si O O Si Si Si O Si Si Si Si Si O O Si Si O O O O O Si O O Si O O O O O O O Hf O Hf Hf O Hf Hf Hf O Hf O O O O O O O Hf Hf O Hf Hf O O O O Hf O O O Hf O O O O Hf O O O O O Hf O O O Hf Hf Hf O Hf O O O Hf Hf O O O O O O O O O O Hf Hf O O O Hf O O O Y Y O O O Y O O O O Y Y O O Y Y O Y", "tags": "11011101000011110100001111110101011001101010001011111001111110011000000121112121222212212121211121221121211211122111211112222122112212222121112211111111111111111111", "positions_angstrom": [[6.962, 1.555, 11.609], [1.778, 1.222, 12.443], [5.738, 10.232, 6.303], [0.74, 7.515, 14.327], [2.316, 0.378, 15.654], [3.533, 0.08, 10.776], [6.43, 6.566, 7.532], [9.766, 5.202, 10.461], [1.25, 0.537, 7.417], [0.655, 1.933, 5.296], [3.642, 8.702, 6.742], [6.142, 5.999, 9.053], [3.716, 10.279, 15.023], [4.972, 6.56, 10.08], [10.057, 1.384, 9.07], [2.037, 9.068, 12.435], [0.728, 7.141, 7.933], [4.979, 2.127, 9.884], [9.621, 7.134, 5.386], [8.644, 1.46, 8.271], [10.139, 5.967, 7.69], [3.02, 0.403, 5.624], [3.889, 4.967, 12.44], [8.808, 9.097, 11.547], [9.982, 9.077, 12.657], [5.704, 8.13, 13.995], [0.591, 6.821, 11.952], [10.072, 4.055, 11.584], [0.461, 9.756, 5.191], [0.774, 8.139, 12.864], [0.999, 1.764, 8.453], [4.055, 5.488, 10.892], [2.16, 6.698, 7.28], [0.847, 7.255, 9.518], [6.549, 4.009, 11.03], [4.944, 6.432, 6.817], [1.363, 0.512, 5.8], [7.565, 2.353, 9.136], [9.008, 7.804, 10.582], [7.773, 0.113, 8.045], [3.744, 1.146, 9.555], [8.379, 9.39, 5.874], [7.423, 1.518, 17.76], [7.14, 9.61, 6.931], [4.124, 10.233, 6.681], [3.674, 7.267, 7.452], [3.902, 0.11, 13.41], [10.28, 2.947, 6.281], [10.249, 6.737, 10.578], [6.504, 7.759, 12.653], [2.023, 2.858, 12.64], [6.481, 2.575, 10.352], [8.943, 1.068, 13.255], [0.056, 8.493, 7.337], [9.87, 8.713, 5.884], [2.835, 10.463, 12.219], [8.932, 10.529, 10.819], [7.635, 6.713, 13.201], [1.146, 3.684, 11.551], [9.591, 4.549, 13.039], [10.162, 9.803, 15.5], [9.252, 5.818, 6.334], [8.962, 2.128, 6.819], [2.749, 5.7, 13.33], [8.587, 1.339, 11.716], [9.746, 4.379, 5.69], [3.961, 7.389, 9.048], [6.796, 8.162, 7.595], [7.65, 5.815, 6.739], [4.055, 0.388, 8.174], [0.745, 3.134, 7.596], [2.291, 1.904, 9.414], [5.87, 6.757, 22.023], [5.904, 4.182, 19.822], [8.18, 3.492, 16.352], [9.57, 5.907, 18.044], [5.869, 2.873, 23.497], [7.742, 8.036, 19.365], [4.119, 4.169, 23.127], [2.406, 0.581, 18.237], [2.37, 2.873, 23.499], [7.621, 9.42, 23.124], [0.62, 0.39, 21.738], [7.619, 2.919, 21.542], [8.662, 7.862, 17.41], [5.872, 8.125, 23.494], [5.869, 0.065, 23.549], [0.785, 1.82, 17.748], [4.118, 2.918, 21.542], [2.392, 5.906, 18.068], [4.12, 9.419, 23.124], [9.265, 1.846, 19.921], [7.617, 4.169, 23.126], [10.869, 2.899, 19.304], [5.736, 7.035, 19.884], [2.279, 5.958, 16.056], [4.12, 0.391, 21.735], [3.809, 4.513, 18.344], [9.368, 6.755, 22.024], [0.623, 8.17, 21.538], [0.731, 7.229, 17.809], [6.201, 9.311, 18.862], [0.62, 9.417, 23.126], [2.349, 2.014, 19.826], [4.121, 5.642, 21.737], [6.592, 3.86, 17.478], [5.855, 1.588, 19.855], [2.369, 6.755, 22.022], [3.923, 9.71, 17.782], [5.066, 0.484, 15.586], [9.17, 1.834, 15.872], [9.37, 8.124, 23.495], [9.369, 0.066, 23.554], [7.447, 2.878, 19.349], [3.43, 8.686, 15.202], [0.842, 9.78, 17.876], [0.621, 2.917, 21.544], [5.732, 0.321, 17.596], [0.607, 8.531, 19.487], [4.297, 2.94, 19.472], [7.281, 9.925, 16.168], [5.871, 1.506, 22.024], [4.121, 8.168, 21.54], [2.369, 5.315, 23.55], [5.869, 5.315, 23.551], [5.729, 5.604, 18.229], [2.37, 1.505, 22.026], [9.371, 2.874, 23.499], [7.144, 3.107, 14.659], [7.648, 6.044, 18.666], [9.366, 5.315, 23.553], [7.618, 5.641, 21.737], [2.415, 7.066, 19.834], [7.623, 8.17, 21.539], [2.369, 8.124, 23.493], [7.622, 0.393, 21.736], [2.371, 0.064, 23.552], [4.139, 8.403, 19.365], [0.619, 4.169, 23.128], [2.416, 9.682, 19.793], [4.11, 7.05, 17.839], [9.605, 6.933, 19.901], [9.372, 1.506, 22.027], [0.617, 5.641, 21.739], [4.162, 1.708, 17.89], [9.35, 5.189, 16.041], [10.796, 1.141, 14.661], [7.568, 7.751, 15.531], [1.406, 3.122, 14.111], [6.105, 6.352, 16.257], [9.254, 9.441, 19.446], [7.102, 0.889, 14.508], [5.199, 5.272, 13.347], [9.272, 2.705, 11.224], [0.838, 4.777, 18.727], [5.695, 7.431, 11.267], [0.829, 5.284, 14.466], [1.369, 8.611, 16.106], [9.091, 3.814, 18.352], [7.372, 9.126, 12.3], [7.244, 4.549, 12.974], [9.212, 10.51, 17.392], [3.547, 3.34, 12.407], [4.254, 6.653, 15.011]]}, "run_times": ["melt and quench of 2 cells with the learned potential PET-MAD, 64 runs (164 atoms): 2,638 to 8,267 s each on 4 vCPUs (AMD EPYC, Intel Xeon).", "r²SCAN relaxation, 128 runs (164 atoms): 107 to 719 s each on 16 vCPUs (AMD EPYC, Intel Xeon).", "HSE06 single point, 4 runs (164 atoms): 399 to 619 s each on 16 vCPUs (AMD EPYC, Intel Xeon)."]}